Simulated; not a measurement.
{"formula": "Hf6RuSn2", "space_group": "P-62m", "property": "Mössbauer parameters", "of": {"nucleus": "99Ru"}, "method": {"name": "r²SCAN", "program": "dft", "known_error": "In our tests its isomer shifts missed 11 measured ones by 0.06 mm/s on average, of a range of 1.9."}, "notes": ["The parameters are for atoms at rest. Velocities are for the γ ray of 89.4 keV. The coupling is eQVzz, for the excited level's tabulated quadrupole moment Q of +231 mb (Stone, IAEA, INDC(NDS)-0833, 2021).", "The isomer shift is against Ru metal, from the density at the nucleus by a straight line that is fitted to the measured shifts of 11 sites. Four of those are complex ions, which we calculated in salts of our own choice. We haven't compared this nucleus's calculated couplings with measured ones.", "Spin–orbit coupling is left out, which can move the gradients at and beside Hf and Sn. In our tests it moved some heavy elements' by next to nothing, and Bi's in Bi₂Se₃ by over half."], "values": {"sites": {"Ru": {"isomer_shift_mm_per_s": 0.22, "quadrupole_coupling_mm_per_s": 1.38, "Vzz_1e21_V_per_m2": 17.8, "asymmetry": 0, "Vzz_axis": "along c"}}}, "structure": {"cell": {"a": 8.029, "c": 3.398}, "sites": [["Hf", "3f", 0.3917, 0, 0], ["Hf", "3g", 0.7486, 0, 0.5], ["Ru", "1a", 0, 0, 0], ["Sn", "2d", "1/3", "2/3", 0.5]], "relaxed_in": "r²SCAN", "starting_structure": "a calculated one from the Open Quantum Materials Database"}, "ground_state": {"method": "r²SCAN", "program": "dft", "energy_above_hull_meV_per_atom": 20, "magnetic_order": "none"}, "notes_on_the_results": {"notes": ["By Löwdin's projections, Ru's d orbitals hold 7.37 electrons, and dxy + dx²−y² − (dxz + dyz)/2 − dz² is +0.04, with z along the axis of Vzz. These counts move charge from anions to cations, so they compare only between sites with like neighbours, and to about 0.03 electron. A positive imbalance makes Vzz more positive, but uneven p orbitals, which aren't counted, often outweigh it."]}, "run_times": {"this_property": ["r²SCAN single point with electric field gradients (9 atoms, 2,400 k-points): 62 s on 16 vCPUs (Intel Xeon).", "r²SCAN single point with electric field gradients (9 atoms, 1,216 k-points): 2.2 min on 4 vCPUs (Intel Xeon).", "r²SCAN single point (9 atoms, 540 k-points): 94 s on 4 vCPUs (Intel Xeon).", "Together these used 31 vCPU-minutes."]}}